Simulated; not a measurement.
{"about": "The threshold displacement energy is the least kinetic energy that one atom of a crystal has to be given for a defect to be left behind. It decides which ions and electrons damage the crystal in plasma etching, ion implantation and electron microscopy, and it depends strongly on the direction of the kick.", "case": "Al, bonded to 4 N, in AlN (wurtzite structure), kicked in one direction (random direction 4, along [0.91 −0.22 −0.69 −1], 48° from pointing at a bonded neighbour)", "series": ["Displacing Al, bonded to 4 N, in AlN (wurtzite structure), as the kick's direction (indexed in hexagonal axes) changes", "Displacing an atom A, bonded to 4 X, in crystals AX of the wurtzite structure, with the kick's direction fixed (random direction 4, along [0.91 −0.22 −0.69 −1], 48° from pointing at a bonded neighbour), as the crystal changes"], "method": "Born–Oppenheimer molecular dynamics in r²SCAN, in VASP (plane waves to 400 eV, the PAW files Al_GW, N_GW_new, the Γ point alone, no spin, and Gaussian smearing of 0.1 eV), in a cell of 192 atoms at the lattice constants of r²SCAN. One atom of the relaxed crystal is given the kick, and our own velocity Verlet integrator moves the atoms on VASP's forces. Friction on the half of the atoms that lie farthest from the kick stands in for the rest of the crystal. A trajectory ends once every atom is back on a site of its own element, though not necessarily its first one, or once the damage has stopped changing. What is left is then relaxed, and counts as damage if an atom is still out of place and the cell lies over 0.5 eV above the perfect one. The kick is raised in strides of 20%, or more while no atom gets far, and the first stride that leaves damage is halved. Where an atom first went over 1.8 bonds and came back, at under two thirds of the threshold, the kicks 9.5% on either side are tried too.", "limits": "The nuclei are classical and start at rest, with no thermal or zero-point motion, which would blur the threshold. The electrons stay in their lowest state without spin, so excited states and doping play no part. The cell as a whole is neutral, though a vacancy and an interstitial in it can take opposite charges. Damage counts as lasting if it's still there at the end, however small the barrier to its healing, so much of it may not survive at room temperature. A stronger kick doesn't always leave more damage, and a narrow window of damage can be missed between the kicks that were tried, or below them.", "tests_of_the_method": "The cell's size, the friction and the rules for ending a trajectory were tested without DFT, on 180 thresholds in eight classical models of Si, diamond, SiC, GaN, CdTe, quartz and MgO, against longer runs in cells of about 4,000 atoms with no friction, and with the damage relaxed in both. Of the thresholds for any damage, 60% were the same and 86% within 20%, but 8% differed by over a factor of 1.5, and those for a vacancy and an interstitial did about as well. In the same models a search in steps of 9.5% found a lower window of damage in a tenth of the cases, a median 30% lower. The PAW files' errors at short range are from two free atoms' energy in r²SCAN, in VASP at 400 eV, less that with all electrons, in PySCF. Of 24 relaxed vacancy–interstitial pairs that were drawn at random (in Al2O3, AlN, GaAs, Ge, MgO, Si3N4, SiC, SiGe, SiO2), and run for 0.5 ps at about 250 K, 24 lasted. ", "lab_check": "In tetrahedral semiconductors this method passed its check against measurements. It sets r²SCAN's least threshold for a vacancy and an interstitial, over 10 to 16 directions, against one study's least threshold for each atom, as measured by irradiation with electrons: Si in Si, 10.4 against 12.9 eV (−19%, Loferski and Rappaport, Phys. Rev. 111, 432 (1958)); Ge in Ge, 9.52 against 14.5 eV (−34%, Loferski and Rappaport, Phys. Rev. 111, 432 (1958)); C in diamond, 31.1 against 35 eV (−11%, Phys. Rev. B 14, 3690 (1976)); C in SiC (3C), 18 against 21 eV (−14%, Limoge, C. R. Physique 9, 370 (2008)); As in GaAs, 10.4 against 10 eV (+4%, Barry et al., IEEE Trans. Nucl. Sci. 37, 1726 (1990)); P in InP, 10.4 against 8 eV (+30%, Massarani and Bourgoin, Phys. Rev. B 34, 2470 (1986)); Ga in GaN, 23.7 against 19 eV (+25%, IEEE Trans. Nucl. Sci. (2002)). The median error is 19%, against a pass mark of 25%. Of the 13 pairs whose measured values differ by a factor of 1.5 or more, 11 are in the right order, against a mark of 80%, and the error in their log ratios is 32% of those ratios' size, against a mark of 50%. Our rule for an empty site was changed after InP's first results had been seen. That is 7 of the 14 atoms that were planned, and the rest were left out for their cost and their little use in chips. Indium in InP wasn't among them, as its two measurements disagree (3 to 4 eV, and 6.7), but our 10.4 eV is at least 55% over both, and with 6.7 the pairs' order would just miss its mark. Our damage may be among any element and has to last only a picosecond or less, whereas a measurement is put down to one element, and sees only defects that last far longer.", "crystal_in_r²SCAN": {"name": "AlN (wurtzite structure)", "axes_in_which_directions_are_indexed_Å": {"a": [3.103, 0.0, 0.0], "b": [-1.552, 2.687, 0.0], "c": [0.0, 0.0, 4.976]}, "volume_per_atom_Å³": 10.37, "masses_Da": {"Al": 26.98, "N": 14.01}, "shortest_distance_between_the_supercell's_images_Å": 13.6, "the_struck_atom's_bonds_Å": {"N": [1.89, 1.89, 1.89, 1.9]}, "the_struck_atom's_Bader_charge": 2.4, "mean_Bader_charges": {"Al": 2.4, "N": -2.4}}, "direction": {"name": "random direction 4, along [0.91 −0.22 −0.69 −1], 48° from pointing at a bonded neighbour", "unit_vector": [0.638, 0.191, -0.746], "atoms_near_its_line": [{"element": "N", "ahead_Å": 0.78, "aside_Å": 1.72}, {"element": "N", "ahead_Å": 1.26, "aside_Å": 1.4}, {"element": "Al", "ahead_Å": 2.67, "aside_Å": 1.5}, {"element": "Al", "ahead_Å": 4.18, "aside_Å": 1.25}, {"element": "N", "ahead_Å": 4.28, "aside_Å": 0.9}]}, "threshold_displacement_energy_in_r²SCAN": {"for_any_lasting_damage": {"eV": 41.0, "between_eV": [39.1, 42.8]}, "for_a_vacancy_and_an_interstitial": {"eV": 41.0, "between_eV": [39.1, 42.8]}, "about": "Each is the middle of the two kicks that it lies between. The second needs an empty site: one that is left over when as many sites as possible are each given an atom of their own, within 0.8 of their shortest bond, or 0.65 for an atom of another element that has a nearer site. The second is usually sought up to three times the first, or 153 eV. The first also counts switched bonds and swapped atoms, if they cost over 0.5 eV. Either counts damage among any of the crystal's elements, and not only the struck one."}, "kicks_tried_in_r²SCAN": [{"kick_eV": 11.9, "outcome": "no damage: the crystal healed", "farthest_move_of_the_struck_atom_Å": 1.63, "most_kinetic_energy_of_another_atom_eV": 1.0, "fs": 98, "steps": 36, "drift_in_energy_as_percent_of_the_kick": 1.5}, {"kick_eV": 14.3, "outcome": "no damage: the crystal healed", "farthest_move_of_the_struck_atom_Å": 1.94, "most_kinetic_energy_of_another_atom_eV": 2.0, "fs": 137, "steps": 54, "drift_in_energy_as_percent_of_the_kick": 1.5}, {"kick_eV": 17.2, "outcome": "no damage: the crystal healed", "farthest_move_of_the_struck_atom_Å": 2.39, "most_kinetic_energy_of_another_atom_eV": 1.7, "fs": 146, "steps": 60, "drift_in_energy_as_percent_of_the_kick": 1.7}, {"kick_eV": 20.6, "outcome": "no damage: the crystal healed", "farthest_move_of_the_struck_atom_Å": 2.72, "most_kinetic_energy_of_another_atom_eV": 1.7, "fs": 153, "steps": 66, "drift_in_energy_as_percent_of_the_kick": 1.4}, {"kick_eV": 24.8, "outcome": "no damage: the crystal healed", "farthest_move_of_the_struck_atom_Å": 2.99, "most_kinetic_energy_of_another_atom_eV": 2.1, "fs": 150, "steps": 69, "drift_in_energy_as_percent_of_the_kick": 0.9}, {"kick_eV": 29.7, "outcome": "no damage: the crystal healed", "farthest_move_of_the_struck_atom_Å": 3.2, "most_kinetic_energy_of_another_atom_eV": 2.8, "fs": 150, "steps": 81, "drift_in_energy_as_percent_of_the_kick": 0.7}, {"kick_eV": 35.7, "outcome": "no damage: the crystal healed", "farthest_move_of_the_struck_atom_Å": 3.42, "most_kinetic_energy_of_another_atom_eV": 4.1, "fs": 147, "steps": 91, "drift_in_energy_as_percent_of_the_kick": 0.2}, {"kick_eV": 39.1, "outcome": "no damage: the crystal healed", "farthest_move_of_the_struck_atom_Å": 3.72, "most_kinetic_energy_of_another_atom_eV": 4.9, "fs": 238, "steps": 114, "drift_in_energy_as_percent_of_the_kick": 0.0}, {"kick_eV": 42.8, "outcome": "damage (empty sites: 1 Al; atoms between sites or sharing one: 1 Al)", "farthest_move_of_the_struck_atom_Å": 4.7, "most_kinetic_energy_of_another_atom_eV": 5.6, "stored_energy_eV": 11.44, "fs": 299, "steps": 132, "drift_in_energy_as_percent_of_the_kick": 0.3}], "course_of_the_weakest_damaging_kick_in_r²SCAN": {"kick_eV": 42.8, "columns": ["fs", "the struck atom's distance from its site, Å", "its kinetic energy, eV", "the cell's potential energy, eV"], "rows": [[3.22, 0.56, 39.78, 2.99], [5.17, 0.88, 36.24, 6.17], [7.2, 1.2, 33.02, 8.5], [10.81, 1.73, 28.05, 11.87], [16.38, 2.46, 21.81, 14.57], [23.72, 3.25, 9.93, 22.91], [35.96, 3.7, 2.43, 23.41], [55.82, 3.97, 0.57, 30.04], [81.74, 4.27, 0.15, 28.72], [121.57, 4.6, 0.04, 26.58], [182.83, 4.22, 0.06, 24.2], [270.62, 4.41, 0.19, 20.44]], "highest_potential_energy": {"eV": 32.44, "as_percent_of_the_kick": 76, "fs": 48.6, "the_struck_atom's_distance_from_its_site_Å": 3.84}, "most_kinetic_energy_of_another_atom": {"element": "N", "eV": 5.65, "fs": 36.0}, "closest_approaches_Å": {"Al–Al": 1.62, "Al–N": 1.44, "N–N": 2.28}, "error_of_the_PAW_files_for_two_free_atoms_that_close_as_percent_of_the_kick": {"Al–Al": 0.0, "Al–N": 0.1}}, "what_it_leaves_in_r²SCAN": {"kick_eV": 42.8, "the_struck_atom_ends": "between sites, 4.4 Å from its start", "empty_sites": [{"element": "Al", "from_the_struck_atom's_site_Å": 0.0}], "atoms_out_of_place": 1, "those_atoms": [{"atom": "the struck Al (number 0)", "moved_Å": 4.35, "nearest_site": "N", "from_that_site_Å": 1.99, "from_the_nearest_empty_site_or_its_periodic_image_Å": 4.35, "neighbours_Å": [["N", 1.87], ["N", 1.87], ["N", 1.87], ["N", 2.3], ["N", 2.32], ["Al", 2.33], ["N", 2.33], ["Al", 2.34]]}], "atoms_that_took_a_like_atom's_site": 0, "stored_energy_eV": 11.44, "stored_as_percent_of_the_kick": 27}, "energies_by_method": {"about": "Single points in VASP, without spin, on the r²SCAN structures from the kick of 42.8 eV, each less the perfect cell's energy in the same method. They show how far the methods agree on the energies behind the threshold, and aren't thresholds themselves.", "potential_energy_of_its_highest_frame": {"r²SCAN": {"eV": 32.44}, "PBEsol": {"eV": 30.21, "percent_over_r²SCAN": -6.9}, "RPBE": {"eV": 30.93, "percent_over_r²SCAN": -4.7}, "HSE06": {"eV": 32.38, "percent_over_r²SCAN": -0.2}, "with_other_settings": {"r²SCAN on four k-points": {"eV": 32.42, "percent_over_r²SCAN": -0.1}}, "the_methods_agree_on_its_sign": true}, "energy_stored_in_the_relaxed_damage": {"r²SCAN": {"eV": 11.44}, "PBEsol": {"eV": 10.88, "percent_over_r²SCAN": -4.9}, "RPBE": {"eV": 11.13, "percent_over_r²SCAN": -2.7}, "HSE06": {"eV": 11.34, "percent_over_r²SCAN": -0.9}, "with_other_settings": {"r²SCAN on four k-points": {"eV": 11.44, "percent_over_r²SCAN": 0.0}}, "the_methods_agree_on_its_sign": true}, "spin": "In r²SCAN, a start from parallel moments on the atoms around the damage finds no lower state with spin."}, "projectiles_from_r²SCAN's_threshold_for_any_damage": {"about": "The least energy with which each could hand a free atom of this element 41.0 eV, in one head-on collision. These aren't a real ion's thresholds: it loses energy on its way in and pushes on several atoms at once, but in a compound can hand on more by way of another element's atom.", "ions_eV": {"H": 295.0, "He": 91.1, "B": 50.2, "F": 42.3, "Ar": 42.6, "As": 52.7, "Xe": 72.5}, "electron_keV": 370.0}, "structures": {"about": "Lengths are in Å, positions are Cartesian, and atoms are counted from 0.", "primitive_cell": {"symbols": ["Al", "Al", "N", "N"], "cell": [[3.1032, 0.0, 0.0], [-1.5516, 2.6875, 0.0], [0.0, 0.0, 4.9755]], "positions": [[0.0, 1.7916, 4.9638], [1.5516, 0.8958, 2.4761], [0.0, 1.7916, 1.8864], [1.5516, 0.8958, 4.3742]]}, "struck_atom_of_the_primitive_cell": 0, "supercell_in_primitive_vectors": [[3, 3, -2], [-3, -3, -2], [1, 5, 0]], "struck_atom_of_the_supercell": {"number": 0, "starts_at": [-3.103, -3.583, -4.987]}, "supercell_after_the_kick_of_42.8_eV": {"symbols": ["Al", "Al", "N", "N", "Al", "Al", "N", "N", "Al", "Al", "N", "N", "Al", "Al", "N", "N", "Al", "Al", "N", "N", "Al", "Al", "N", "N", "Al", "Al", "N", "N", "Al", "Al", "N", "N", "Al", "Al", "N", "N", "Al", "Al", "N", "N", "Al", "Al", "N", "N", "Al", "Al", "N", "N", "Al", "Al", "N", "N", "Al", "Al", "N", "N", "Al", "Al", "N", "N", "Al", "Al", "N", "N", "Al", "Al", "N", "N", "Al", "Al", "N", "N", "Al", "Al", "N", "N", "Al", "Al", "N", "N", "Al", "Al", "N", "N", "Al", "Al", "N", "N", "Al", "Al", "N", "N", "Al", "Al", "N", "N", "Al", "Al", "N", "N", "Al", "Al", "N", "N", "Al", "Al", "N", "N", "Al", "Al", "N", "N", "Al", "Al", "N", "N", "Al", "Al", "N", "N", "Al", "Al", "N", "N", "Al", "Al", "N", "N", "Al", "Al", "N", "N", "Al", "Al", "N", "N", "Al", "Al", "N", "N", "Al", "Al", "N", "N", "Al", "Al", "N", "N", "Al", "Al", "N", "N", "Al", "Al", "N", "N", "Al", "Al", "N", "N", "Al", "Al", "N", "N", "Al", "Al", "N", "N", "Al", "Al", "N", "N", "Al", "Al", "N", "N", "Al", "Al", "N", "N", "Al", "Al", "N", "N", "Al", "Al", "N", "N", "Al", "Al", "N", "N"], "cell": [[4.6548, 8.0624, -9.9511], [-4.6548, -8.0624, -9.9511], [-4.6548, 13.4373, 0.0]], "positions": [[-1.56, -2.7, -8.96], [-1.59, -4.61, -7.3], [-3.03, -3.54, -8.17], [-1.37, -4.59, -5.57], [-4.64, -0.9, -4.96], [-3.24, -1.76, -7.31], [-4.69, -0.89, -8.09], [-3.11, -1.59, -5.58], [-6.21, 1.8, -4.99], [-4.67, 0.89, -7.45], [-6.2, 1.79, -8.06], [-4.68, 0.92, -5.57], [-7.76, 4.49, -4.98], [-6.21, 3.58, -7.47], [-7.76, 4.47, -8.06], [-6.22, 3.59, -5.57], [-1.56, -0.7, -10.19], [0.0, -1.79, -12.49], [-1.56, -0.89, -13.01], [-0.06, -1.83, -10.53], [-1.58, -0.92, -4.95], [0.11, -1.73, -7.37], [-1.54, -1.0, -8.18], [0.02, -1.78, -5.54], [-1.55, -0.9, 0.01], [-0.01, -1.8, -2.48], [-1.53, -0.89, -3.07], [0.01, -1.79, -0.58], [-3.13, 1.84, -9.98], [-1.55, 0.96, -12.53], [-3.12, 1.81, -13.06], [-1.56, 1.01, -10.62], [-3.1, 1.76, -5.0], [-1.56, 0.88, -7.48], [-3.1, 1.76, -8.08], [-1.52, 0.89, -5.6], [-3.09, 1.78, -0.01], [-1.55, 0.88, -2.5], [-3.09, 1.78, -3.1], [-1.56, 0.89, -0.61], [-4.65, 4.46, -4.99], [-3.11, 3.57, -7.47], [-4.66, 4.47, -8.07], [-3.11, 3.56, -5.59], [-4.66, 4.47, -0.01], [-3.12, 3.57, -2.52], [-4.66, 4.47, -3.09], [-3.13, 3.57, -0.62], [-6.2, 7.17, -4.95], [-4.66, 6.25, -7.44], [-6.22, 7.14, -8.07], [-4.64, 6.23, -5.56], [0.02, 1.83, -9.96], [1.55, 0.91, -12.45], [0.02, 1.8, -13.05], [1.54, 0.88, -10.54], [0.0, 1.79, -5.01], [1.57, 0.91, -7.47], [-0.01, 1.76, -8.07], [1.56, 0.89, -5.57], [-0.02, 1.75, -0.02], [1.55, 0.89, -2.51], [0.0, 1.77, -3.12], [1.56, 0.91, -0.61], [0.02, 1.85, 4.94], [1.54, 0.88, 2.49], [0.02, 1.79, 1.85], [1.56, 0.88, 4.38], [-1.56, 4.47, -9.96], [0.02, 3.6, -12.47], [-1.56, 4.48, -13.04], [-0.05, 3.57, -10.52], [-1.57, 4.48, -5.02], [0.01, 3.59, -7.51], [-1.57, 4.48, -8.05], [0.0, 3.58, -5.59], [-1.61, 4.48, -0.03], [-0.06, 3.55, -2.58], [-1.58, 4.48, -3.12], [-0.12, 3.52, -0.68], [-3.08, 7.12, -9.96], [-1.53, 6.25, -12.45], [-3.1, 7.14, -13.05], [-1.54, 6.26, -10.55], [-3.12, 7.18, -4.99], [-1.56, 6.28, -7.47], [-3.13, 7.18, -8.07], [-1.56, 6.28, -5.58], [-3.1, 7.16, -0.01], [-1.56, 6.27, -2.53], [-3.1, 7.17, -3.09], [-1.54, 6.26, -0.63], [-4.48, 9.75, -10.18], [-3.05, 8.92, -12.52], [-4.64, 9.84, -13.01], [-2.99, 8.89, -10.62], [-4.67, 9.84, -4.95], [-3.12, 8.96, -7.46], [-4.73, 9.91, -8.17], [-3.08, 8.98, -5.59], [-4.64, 9.85, 0.01], [-3.1, 8.96, -2.49], [-4.63, 9.86, -3.06], [-3.08, 8.95, -0.59], [1.56, 4.49, -10.17], [3.1, 3.59, -12.45], [1.57, 4.48, -12.63], [3.17, 3.55, -10.51], [1.54, 4.48, -5.01], [3.09, 3.6, -7.51], [1.55, 4.48, -8.12], [3.1, 3.59, -5.58], [1.36, 4.37, -0.21], [3.1, 3.59, -2.53], [1.53, 4.47, -3.07], [3.1, 3.66, -0.57], [0.01, 7.17, -9.96], [1.56, 6.26, -12.45], [-0.01, 7.18, -13.02], [1.56, 6.34, -10.51], [0.0, 7.17, -5.01], [1.55, 6.26, -7.51], [-0.02, 7.18, -8.05], [1.55, 6.26, -5.58], [-0.02, 7.17, -0.01], [1.54, 6.27, -2.54], [0.01, 7.16, -3.09], [1.61, 6.23, -0.57], [-1.5, 9.86, -9.96], [0.01, 8.95, -12.45], [-1.54, 9.86, -13.05], [0.02, 8.97, -10.55], [-1.54, 9.86, -4.98], [0.0, 8.96, -7.47], [-1.57, 9.86, -8.07], [0.01, 8.97, -5.58], [-1.54, 9.85, -0.01], [0.0, 8.97, -2.51], [-1.55, 9.86, -3.09], [0.02, 8.95, -0.61], [-3.1, 12.55, -9.95], [-1.55, 11.65, -12.46], [-3.11, 12.54, -13.02], [-1.58, 11.64, -10.55], [-3.09, 12.55, -4.95], [-1.52, 11.65, -7.46], [-3.08, 12.55, -8.06], [-1.55, 11.66, -5.57], [-3.11, 12.54, 0.0], [-1.55, 11.64, -2.49], [-3.1, 12.54, -3.07], [-1.55, 11.65, -0.59], [3.1, 7.17, -5.0], [4.65, 6.27, -7.46], [3.11, 7.18, -8.04], [4.65, 6.26, -5.55], [1.56, 9.88, -5.01], [3.11, 8.97, -7.45], [1.56, 9.86, -8.06], [3.1, 8.94, -5.55], [0.0, 12.55, -4.98], [1.57, 11.65, -7.46], [0.01, 12.54, -8.07], [1.53, 11.67, -5.58], [-0.01, 12.56, -0.01], [1.55, 11.67, -2.51], [-0.01, 12.55, -3.08], [1.53, 11.67, -0.61], [-1.54, 15.22, -9.96], [0.0, 14.33, -12.45], [-1.54, 15.21, -13.01], [0.01, 14.31, -10.55], [-1.55, 15.24, -5.0], [0.0, 14.33, -7.47], [-1.55, 15.22, -8.06], [0.0, 14.34, -5.58], [-1.56, 15.22, 0.01], [0.0, 14.33, -2.51], [-1.55, 15.24, -3.08], [-0.01, 14.36, -0.6], [3.15, 12.53, -5.0], [4.63, 11.63, -7.44], [3.11, 12.56, -8.11], [4.51, 11.57, -5.66], [1.56, 15.21, -5.0], [3.08, 14.33, -7.47], [1.55, 15.23, -8.07], [3.1, 14.34, -5.59], [0.0, 17.91, -5.0], [1.55, 17.02, -7.47], [0.01, 17.92, -8.04], [1.55, 17.02, -5.56]]}}, "run_times": ["r²SCAN relaxation of the crystal's own cell in VASP (4 atoms): 152 s on 16 vCPUs (AMD EPYC).", "r²SCAN relaxation in VASP (192 atoms): 299 s on 32 vCPUs (Intel Xeon).", "a leg of a r²SCAN trajectory in VASP, 18 runs (192 atoms): 408 to 3,740 s each on 32 vCPUs (AMD EPYC, Intel Xeon).", "r²SCAN relaxation after a trajectory, in VASP (192 atoms): 671 s on 32 vCPUs (AMD EPYC).", "single points in VASP (r²SCAN, PBEsol, RPBE), 3 runs (192 atoms): 160 to 198 s each on 32 vCPUs (AMD EPYC, Intel Xeon).", "single point in VASP (r²SCAN), 4 runs (192 atoms): 152 to 407 s each on 32 vCPUs (AMD EPYC).", "single points in VASP (r²SCAN, HSE06), 3 runs (192 atoms): 703 to 728 s each on 32 vCPUs (AMD EPYC, Intel Xeon).", "r²SCAN single point in VASP, with Bader's charges by critic2 (192 atoms): 220 s on 32 vCPUs (AMD EPYC)."]}